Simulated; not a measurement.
{"formula": "CsPbBr3", "space_group": "Pnma", "property": "the gap and the moments in HISS, a hybrid with two range separations", "method": {"name": "a middle-range hybrid, starting from the crystal as relaxed in r²SCAN+rVV10", "program": "dft", "run_in": "HISS", "in_general": "HISS has exact exchange only at middle range (Lucero et al., 2012). Spin–orbit coupling and zero-point motion are left out. Allowing for those, in our tests it usually beat HSE06 in main-group semiconductors above 1.5 eV (tetrahedral ones mostly within 0.3), copper and silver halides, and wide-gap ionic crystals, though there it stays too narrow. Narrower gaps were too wide, and transition-metal oxides' by up to 3 eV. The DFT code gives the levels and the moments, and our own scripts find the band edges among them.", "caveats": ["Spin–orbit coupling, which is left out, may narrow this gap. In our tests on 186 insulators with lead, pooled over methods from PBE and r²SCAN to hybrids and G₀W₀, it took 0.3 eV off the gap in the median, and up to 1.4.", "The authors of HISS fitted its three parameters partly to the band gaps of a small set of solids, and this crystal may have been among them."]}, "notes": ["The DFT code calculated the crystal as relaxed in r²SCAN+rVV10, with no atom moved, in HISS, which has exact exchange only at middle range, on PBE: at most 36%, where two electrons are 0.8 Å apart, and none where they meet or are far apart."], "structure": {"cell": {"a": 8.434, "b": 11.736, "c": 7.909}, "sites": [["Cs", "4c", 0.0727, 0.25, 0.4746], ["Pb", "4a", 0, 0, 0], ["Br", "4c", 0.4958, 0.25, 0.57], ["Br", "8d", 0.196, 0.5362, 0.6891]], "relaxed_in": "r²SCAN+rVV10", "starting_structure": "a measured one from the Crystallography Open Database"}, "values": {"band_gap_by_HISS_in_eV": 2.85, "excess_of_the_least_direct_gap_over_the_band_gap_by_HISS_in_eV": 0}, "notes_on_the_results": {"notes": ["Band gap (HISS): 2.85 eV, direct, at Γ. Spin–orbit coupling, which is left out, may narrow this gap. In our tests on 186 insulators with lead, pooled over methods from PBE and r²SCAN to hybrids and G₀W₀, it took 0.3 eV off the gap in the median, and up to 1.4. r²SCAN+rVV10's own gap is 2.34 eV, and direct."]}, "run_times": {"this_calculation": ["HISS single point with band energies (20 atoms, 18 k-points, bands at 3 k-points): 3.4 min on 32 vCPUs (Intel Xeon)."]}}